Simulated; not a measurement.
{"formula": "TmFeO3", "space_group": "P6_3cm", "property": "band gap and magnetic moments under pressure", "method": {"name": "r²SCAN+U (U = 2.5 eV on Fe), from cells of slightly less and more volume with the shape and atoms relaxed, at 0 K", "program": "our DFT code", "known_error": "In our tests of r²SCAN on nine mostly stiff crystals without moments, the gap's dE/d ln V was on average 1.0 eV from the measured one and its dE/dP 7 meV per GPa, though a soft crystal's error per GPa can be many times that, and those tests say nothing of a magnet's slopes; none of those tests used our PAW files with 4f in the core."}, "notes": ["With 4f held in the core, the band edges are those of the other electrons, and the real crystal may have a 4f level between them.", "The remaining notes are on the crystal's structure and ground state.", "Tm is calculated as trivalent, with its 4f electrons held in the core, so their moment and levels are left out. Its PAW file is pslibrary's, regenerated with an added f projector that was set by agreement with VASP.", "Tm's empty 4f level may really lie below the conduction band, and narrow the gap.", "In our tests on oxides, the gap in r²SCAN with a U missed measured ones by 0.5 eV on average, and was about as often too wide as too narrow.", "r²SCAN+U can choose the wrong magnetic order, or give one to a crystal that really has none."], "caution": "Some of these results are doubtful; see the notes after them.", "values": {"gap_slope_with_pressure_meV_per_GPa": -0.8, "gap_slope_with_log_volume_eV": 0.15, "least_direct_gap_slope_with_log_volume_eV": 0.33, "log_moment_slope_with_log_volume": 0.09, "hydrostatic_bulk_modulus_GPa": 180}, "structure": {"cell": {"a": 5.985, "c": 11.676}, "sites": [["Tm", "2a", 0, 0, 0], ["Tm", "4b", "1/3", "2/3", 0.0437], ["Fe", "6c", 0.3339, 0, 0.2756], ["O", "2a", 0, 0, 0.2999], ["O", "4b", "1/3", "2/3", 0.2552], ["O", "6c", 0.3049, 0, 0.1101], ["O", "6c", 0.3615, 0, 0.4398]], "relaxed_in": "r²SCAN+U (U = 2.5 eV on Fe)", "starting_structure": "a calculated one from the Materials Project"}, "ground_state": {"method": "r²SCAN+U", "program": "our DFT code", "energy_above_hull_meV_per_atom": 5, "band_gap_eV": 1.98, "magnetic_order_without_4f_moments": "antiferromagnetic", "kind_of_order_is_decided_in_this_method": false}, "notes_on_the_results": {"notes": ["With 2% less and more volume (steps of 0.02 in ln V), and the shape and atoms relaxed, in the same magnetic order, the pressure changes by +3.74 and −3.45 GPa, which is a bulk modulus of 180 GPa. Each 1% of volume changes a by 0.39% and c by 0.23%.", "The r²SCAN+U gap changes by −6 meV when squeezed and by 0 meV when stretched, so dE/d ln V is 0.15 eV and dE/dP is −0.8 meV per GPa. The two sides differ, so that slope is rough.", "The least direct gap changes by −8 meV when squeezed and by +5 meV when stretched, so its dE/d ln V is 0.33 eV and its dE/dP is −1.8 meV per GPa.", "The integral of the spin density's size, which is 0.93 μB per atom, changes by −0.19% when squeezed and by +0.17% when stretched, so d ln m/d ln V is 0.09.", "A slope of under 1 eV in the volume is within the method's error, so even its sign is unsure.", "The remaining notes are on the crystal's structure and ground state.", "The crystal lies 5 meV per atom above another structure of this formula, a measured one (COD 2107088) in space group Pnma.", "The magnetic order is undecided, since the lowest states are too close to rank with confidence.", "In rougher runs, whose k-points may differ, another magnetic order lies only 0.1 meV per Fe above the one that is given, and has a gap in r²SCAN+U that is about 0.4 eV narrower.", "A non-collinear magnetic order, of which none was calculated, is likely to be lower.", "In its magnetic order, a distortion shifts atoms by up to 0.02 Å, which is averaged out in the structure that is given."]}, "run_times": {"this_property": ["Our DFT code, r²SCAN+U relaxation in a fixed cell, 6 runs (60 atoms, 60 k-points, spin-polarised): from 1.9 min (3 steps) to 3.6 min (5 steps) on 16 vCPUs (AMD EPYC), summing to 16 min.", "Our DFT code, r²SCAN+U single point with band energies, 3 runs (60 atoms, 60 k-points, bands at 71 k-points, spin-polarised): 4.2 to 4.5 min each on 16 vCPUs (AMD EPYC), summing to 13 min.", "Together these used 7.7 vCPU-hours."]}}